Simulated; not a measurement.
{"formula": "Ta2O5", "space_group": "C2/c", "property": "point defect", "of": {"defect": "interstitial Cl"}, "method": {"name": "HSE06 supercell at one k-point, with the atoms relaxed from where r²SCAN left them after a search in PBEsol, and corrected for its size, with r²SCAN's changes of energy in a larger supercell of 168 atoms", "program": "VASP 6.6.1, with our DFT code for the band gap and the permittivities, and pydefect 0.10.1 for the correction", "known_error": "This sort of defect wasn't checked systematically, but donors' levels deeper than 0.1 eV were 0.3 eV from measured ones on average, and anion vacancies' 0.5 eV; those tests had no larger supercell and no relaxation in the hybrid. This method failed a later check on impurities of many sorts, though it would have passed without the cases in Ge. It missed 11 of 52 measured levels, and we allowed at most a fifth. With each missed one put at a band edge, it was off by 17% of the gap on average, and a guess of mid-gap by 24%. That leaves out 54 more, which it hadn't settled or hadn't been run for. Of the 33 in hosts other than Ge it missed 2, and was off by 9%, against that guess's 24%."}, "notes": ["Charges from +5 to −1 were calculated, in a supercell of 70 atoms whose images lie 9.7 Å apart. There, at one mean-value k-point, away from Γ, VASP relaxed 51 defect structures with PBEsol, and then, with r²SCAN, the best at each charge that the defect held. A relaxation stops, often at its first step in the second functional, once it is predicted to gain under 4 meV more in the first or 8 meV in the second, and that gain is counted. One that runs out of steps may have up to 50 meV left. The size correction (after Kumagai and Oba) uses a static permittivity of 20 to 47 by axis.", "Only its likeliest places were calculated, so a lower one may have been missed. Only the nearest neighbours are listed, so longer bonds may be left out.", "In such a compound of Ta, HSE06's gap may be too wide as well as too narrow, and the levels' depths err with it.", "The remaining notes are on the crystal's structure and ground state.", "In a wide-gap oxide of Ti, V, Nb, Ta, Mo or W, the gap in r²SCAN is typically 0 to 15% below the measured edge of absorption, by our tests."], "caution": "Some of these results are doubtful; see the notes after them.", "values": {"host_band_gap_eV": 4.7, "stable_charges": null, "transition_levels": [{"charges": "+5/+3", "above_valence_band_eV": null, "below_conduction_band_eV": null}, {"charges": "+3/+1", "above_valence_band_eV": null, "below_conduction_band_eV": null}, {"charges": "+1/-1", "above_valence_band_eV": 2.77, "below_conduction_band_eV": 1.93}]}, "structure": {"cell": {"a": 12.82, "b": 4.867, "c": 5.534, "beta": 103.83}, "sites": [["Ta", "8f", 0.1403, 0.2463, 0.2653], ["O", "4e", 0, 0.1032, 0.25], ["O", "8f", 0.1103, 0.4452, 0.975], ["O", "8f", 0.2049, 0.0707, 0.6276]], "relaxed_in": "r²SCAN", "starting_structure": "a calculated one from the Open Quantum Materials Database"}, "ground_state": {"method": "r²SCAN", "program": "our DFT code", "energy_above_hull_meV_per_atom": 0, "magnetic_order": "none"}, "notes_on_the_results": {"notes": ["VASP then relaxed the perfect cell and seven of the defect's structures in HSE06, on the same lattice. The perfect cell's atoms moved by up to 0.04 Å, which gained 0.08 eV, and the defect's structures were given the same moves beforehand. The valence-band top is the perfect cell's highest level, moved by r²SCAN's step from its k-point to the true top. The gap of 4.70 eV is HSE06's by our DFT code on r²SCAN's structure, plus the 0.01 eV by which relaxing widened it at the cell's k-point. These values leave out spin–orbit coupling, which narrows the ground state's gap by 0.04 eV.", "The study in r²SCAN has these doubts. At a charge of +3, but for the move of the valence-band top to HSE06's, holes are bound hardly more deeply than in the perfect crystal, if at all, and may lie on the host. So that charge isn't counted. Whether a charge more positive than +1 is stable isn't known, since that turns on an energy that this method can't give. The hybrid started only from its structures, so a level beside a charge of +3 isn't settled here either.", "With r²SCAN, VASP also relaxed the states that are stable or nearly so in a larger supercell, of 168 atoms whose images lie 12.8 Å apart, and corrected them likewise. That changed their energies by +0.69 eV at +5, +0.37 eV at +4, +0.14 eV at +3, +0.03 eV at +2, 0.00 eV at +1, −0.02 eV at 0 and +0.14 eV at −1. HSE06 wasn't run in that cell, and its energies at those charges are given the same changes. A still larger cell might move a level by up to as much again, either way.", "As the Fermi level rises through the gap, the defect's charge seems to go from +5 to +3, then +1, then −1. (+5/+3) isn't settled, and came out 1.17 eV above the valence-band top and 3.53 eV below the conduction-band bottom. It takes more than one electron at once (negative U), and there the charge +4 lies 0.69 eV higher. (+3/+1) isn't settled, and came out 1.34 eV above the valence-band top and 3.36 eV below the conduction-band bottom. It takes more than one electron at once (negative U), and there the charge +2 lies 0.47 eV higher. (+1/−1) lies 2.77 eV above the valence-band top and 1.93 eV below the conduction-band bottom. It takes more than one electron at once (negative U), and there the charge 0 lies 0.65 eV higher.", "Counting from the valence-band top, the study from r²SCAN's energies, in HSE06's gap of 4.69 eV on r²SCAN's structure, has (+5/+3) at 1.02 eV; (+3/+1) at 1.25 eV; (+1/−1) at 2.72 eV. Not all of that study's levels are settled.", "At a charge of −1, it has 9 O at 2.44 to 2.95 Å and 3 Ta at 2.47 to 2.90 Å, and one O atom has moved 1.2 Å away from it. At a charge of +1, it has 2 O at 1.76 to 1.90 Å. At a charge of +3, it has 2 O at 1.57 to 1.60 Å. At a charge of +5, it has 3 O at 1.49 to 1.53 Å.", "The defect's own relaxation in HSE06 gained 0.13 eV at +5, 0.13 eV at +4, 0.21 eV at +3, 0.12 eV at +2, 0.05 eV at +1, 0.03 eV at 0 and 0.03 eV at −1.", "At a charge of +5 the correction for the cell's size is 2.3 eV. It takes the charge as a point, and hasn't been tested here at so high a charge, so what rests on that state is less sure than usual. The search stops at a charge of +5, though the defect has more electrons to lose. So a level may be missing where the Fermi level is low.", "This defect has no settled list of stable charges in HSE06 or DD-RSH-CAM, so the functionals aren't compared on those, or on whether it has donor or acceptor levels. The one level that can be compared is (+1/−1): r²SCAN, HSE06 and DD-RSH-CAM put it 58%, 59% and 61% of the way up their gaps, and differ by 3% of the gap. Levels that aren't settled in HSE06 or DD-RSH-CAM are left out of this comparison, and the functionals may differ more on those. These results aren't independent: each hybrid starts from r²SCAN's structures and spins and tries no other charge, and r²SCAN takes HSE06's band edges.", "Across a series of dopants between the atoms in this crystal, r²SCAN, HSE06 and DD-RSH-CAM mostly agree on the trend of the levels that all three give as values. Among 7 dopants, 13 pairs of those levels have the same charges and lie at least 5% of the gap apart in some functional, and all three put 11 of these pairs in the same order. That leaves out any level that one of them doesn't settle, on which they may agree less. On whether a dopant can turn positive, negative, both or neither anywhere in the gap, they agree for 6 of the 6 whose stable charges all three give."]}, "run_times": {"this_property": ["Our DFT code, r²SCAN single point (14 atoms, 60 k-points): 4 s on 4 vCPUs (AMD EPYC).", "Our DFT code, HSE06 single point with band energies (14 atoms, 36 k-points, bands at 7 k-points): 61 s on 16 vCPUs (AMD EPYC).", "Our DFT code, r²SCAN single point with band energies (14 atoms, 120 k-points, bands at 4 k-points): 8 s on 4 vCPUs (AMD EPYC).", "Our DFT code, r²SCAN DFPT Γ-point phonons, permittivity and Born charges with their ground state (14 atoms, 60 k-points, further k-points of its own for the field's response): 23 s on 16 vCPUs (AMD EPYC).", "pydefect, finite-size charge corrections, 67 runs: 2 to 4 s each on 4 vCPUs, summing to 3.1 min.", "Its runs, timed or not, include those on the perfect crystal, and the semilocal search for the defect's structures."]}}